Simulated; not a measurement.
{"formula": "Ir2Sn3", "space_group": "C2/c", "property": "Mössbauer parameters", "of": {"nucleus": "119Sn"}, "method": {"name": "r²SCAN", "program": "dft", "known_error": "In our tests its isomer shifts missed 27 measured ones by 0.12 mm/s on average, and its splittings were typically a quarter off, and too large for tin(II)."}, "notes": ["The parameters are for atoms at rest. Velocities are for the γ ray of 23.87 keV. The splitting has the sign of eQVzz, for the excited level's tabulated quadrupole moment Q of −132 mb (Stone, IAEA, INDC(NDS)-0833, 2021). A site's number counts its element's sites in the structure's order.", "The isomer shift is against CaSnO₃ or SnO₂, from the density at the nucleus by a straight line that is fitted to the measured shifts of 27 sites. How well it ranks similar crystals hasn't been tested.", "Spin–orbit coupling is left out, which can move the gradients at and beside Ir and Sn. In our tests it moved some heavy elements' by next to nothing, and Bi's in Bi₂Se₃ by over half."], "values": {"sites": {"Sn1": {"isomer_shift_mm_per_s": 1.96, "quadrupole_splitting_mm_per_s": -2.65, "Vzz_1e21_V_per_m2": 30.3, "asymmetry": 0.58, "Vzz_axis": "at 81° to its shortest bond (to Ir)"}, "Sn2": {"isomer_shift_mm_per_s": 1.87, "quadrupole_splitting_mm_per_s": -2.66, "Vzz_1e21_V_per_m2": 30.3, "asymmetry": 0.61, "Vzz_axis": "at 82° to its shortest bond (to Ir)"}}, "mean_isomer_shift_mm_per_s": 1.9}, "structure": {"cell": {"a": 11.915, "b": 6.108, "c": 7.192, "beta": 123.71}, "sites": [["Ir", "8f", 0.0723, 0.234, 0.4964], ["Sn", "4e", 0, 0.6019, 0.25], ["Sn", "8f", 0.1849, 0.0933, 0.2755]], "relaxed_in": "r²SCAN", "starting_structure": "a calculated one from the Alexandria database"}, "ground_state": {"method": "r²SCAN", "program": "dft", "energy_above_hull_meV_per_atom": 42, "magnetic_order": "none"}, "notes_on_the_results": {"notes": ["By Löwdin's projections, Sn1's valence shell holds 1.51 s and 2.49 p electrons, of which the p orbital along the axis of Vzz holds 0.65 electrons, and the two across it 0.92 each on average; Sn2's valence shell holds 1.48 s and 2.51 p electrons, of which the p orbital along the axis of Vzz holds 0.66 electrons, and the two across it 0.93 each on average. These counts move charge from anions to cations, so they compare only between sites with like neighbours, and to about 0.03 electron. In our tests such counts followed large changes of a gradient, but not always those of about 10%. In a few test crystals an s electron was worth about +3.6 mm/s of shift, and a p electron −0.4.", "The remaining notes are on the crystal's structure and ground state.", "Another structure of this formula, one from Alexandria in space group P6_3/mmc, lies 21 meV per atom below the crystal."]}, "run_times": {"this_property": ["r²SCAN single point with electric field gradients, 2 runs (10 atoms): 14 s (864 k-points) and 33 s (1,944 k-points) on 16 vCPUs (AMD EPYC).", "r²SCAN single point (10 atoms, 384 k-points): 14 s on 16 vCPUs (AMD EPYC).", "Together these used 16 vCPU-minutes."]}}